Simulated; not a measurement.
{"material": "amorphous SiO₂/largely crystalline HfO₂ with an oxide layer of 75% Tc and 25% Na", "family": "dipole layers between amorphous silica and largely crystalline hafnia", "design": {"dopant": "Na", "codopant": "Tc", "share": 75}, "added_cations_1e14_per_cm2": {"Na": 1.81, "Tc": 5.44}, "method": "Learned potentials made this structure. NEP89 quenched the two films, and PET-MAD relaxed them, and then, with every mass set to 25 u, melted the middle of the stack at 5000 K, held it at 3200 K for 4.5 ps, cooled it to 1400 K in 9 ps and then to 100 K, and relaxed it. r²SCAN at 500 eV (PAW, Γ point, dipole correction) then relaxed it for up to 12 steps, towards 0.12 eV/Å. Atoms tagged 0 stayed where the potentials put them, and those tagged 2 moved as one body. The undoped stacks' and crystalline oxides' values were calculated beforehand in the DFT code, with the same PAW files. A threshold shift is the vacuum step of a blank, which is the same stack with a layer of HfO₂, less this stack's. In trials with Tc alone, no chain of bonds joined the silica to the hafnia in 8 of 11 cells. The shift of such a cell is that of two separate faces with the oxide between them, and not of a bonded gate stack.", "check_against_measurements": "This method missed its check: for six elements, differences between mean shifts were 0.32 V off, where 0.25 was allowed and predicting no change gives 0.44. That supports a large change's direction, and not its size. The other quantities are unchecked. No measured shift was compared for Na. No measured shift was compared for Tc.", "limits": "There is no silicon channel, gate metal or fixed charge, and the layer was put at the interface by hand. The potentials have no explicit long-range electrostatics. PET-MAD's energies favour large dipoles more than r²SCAN's do, so it probably exaggerates differences between layers. The slab's free faces can set its gap. The melt's height is fixed by an assumed volume for each oxide, which the added thickness mostly repeats.", "note": "This is one small glass. Its step scatters from glass to glass by 0.6 to 1.2 V, depending on the layer, so only the mean of many is a prediction. A state's shares are as the DFT code divides it among the atoms, and another division would give other shares.", "zero_of_the_shifts": "The blank only adds HfO₂ to HfO₂, which should shift nothing, yet its vacuum step lies 0.26 ± 0.05 V from that of the stack with no layer, for an unknown cause. So the zero of these shifts is unsure by about that much, and those from the blank were mostly more negative than the measured ones.", "left_out_of_the_mean_because": "the gap was under 0.2 eV", "r2SCAN": {"vacuum_step_hafnia_less_silica_eV": 0.82, "slab_gap_eV": 0.03, "highest_filled_state_shares": {"O": 0.95, "Si": 0.0, "Hf": 0.05, "Tc": 0.0, "Na": 0.0}, "lowest_empty_state_shares": {"O": 0.47, "Si": 0.02, "Hf": 0.0, "Tc": 0.52, "Na": 0.0}, "threshold_shift_V": -1.367, "largest_force_left_eV_per_angstrom": 0.937, "dopants": {"Na": {"effective_coordination_number": 5.62, "oxygen_bond_angstrom": 2.433, "share_of_its_oxygens_on_Si": 0.33, "share_of_its_oxygens_on_Hf": 0.5}, "Tc": {"effective_coordination_number": 3.8, "oxygen_bond_angstrom": 1.731, "share_of_its_oxygens_on_Si": 0.31, "share_of_its_oxygens_on_Hf": 0.19}}, "Si_O_Si_bridges": 43, "oxygens_on_one_Si": 10, "O_O_bonds": 0}, "structure_from_the_learned_potentials": {"cell_angstrom": [10.5, 10.5, 31.0], "elements": "O O Si Si O O O O O Si O O O Si Si Si O O Si O Si O O Si O Si O Si O O O O O O O Si Si O Si O Si Si Si O O O Si Si O Si O O O O Si O O Si O O O O O O Si O O O O O Si O Hf O O O O Hf Hf Hf O O O O O Hf O Hf O Hf O O O O Hf Hf O O Hf O O O Hf Hf Hf O O O O Hf O O Hf O O Hf Hf O O O O O O O O Hf O Hf O O O O Hf O O O Hf Hf O Hf O O Hf O O O O O Tc O O O Tc O O O O Na Tc Tc O O O O O O Na O Tc O O Tc O O", "tags": "010111000101001111101011001110110110000000100001010000011011101101010011221212221111212121112222121211121222112221121122122111121112122122211212111111111111111111111111111111", "positions_angstrom": [[4.548, 9.423, 6.123], [6.788, 2.39, 16.01], [1.286, 8.733, 8.732], [0.295, 2.237, 9.664], [3.289, 1.689, 13.238], [3.643, 1.54, 10.658], [8.358, 1.677, 8.293], [8.595, 7.397, 7.587], [8.01, 4.345, 7.398], [4.261, 5.412, 9.911], [7.079, 8.586, 5.634], [1.338, 2.991, 10.658], [4.397, 6.359, 8.51], [4.321, 5.8, 7.014], [6.627, 0.594, 12.642], [3.716, 0.706, 12.039], [9.096, 8.991, 9.855], [4.484, 0.981, 15.656], [1.001, 3.087, 16.406], [0.946, 1.65, 8.275], [9.378, 7.563, 9.008], [2.76, 8.645, 8.045], [5.97, 1.463, 9.542], [3.07, 3.131, 13.926], [8.089, 6.135, 5.407], [7.242, 4.876, 6.054], [7.882, 0.108, 11.74], [4.535, 2.264, 9.527], [5.198, 0.036, 12.097], [6.336, 0.711, 5.151], [5.277, 5.984, 11.042], [2.705, 5.33, 10.474], [6.229, 2.314, 7.191], [8.477, 3.759, 17.912], [2.424, 4.129, 12.795], [0.662, 1.818, 6.664], [0.393, 9.435, 6.057], [3.767, 2.085, 8.125], [6.037, 2.273, 5.593], [2.039, 2.406, 6.089], [8.977, 3.139, 7.862], [6.831, 1.205, 8.191], [1.363, 9.224, 11.762], [0.237, 0.528, 5.758], [6.647, 10.227, 7.57], [4.456, 2.57, 5.452], [3.451, 2.866, 6.708], [9.285, 10.191, 10.991], [1.895, 8.942, 5.616], [1.662, 4.424, 11.374], [9.952, 2.892, 6.58], [6.951, 3.549, 5.082], [3.434, 4.455, 6.99], [9.718, 8.455, 5.464], [8.378, 7.651, 5.999], [4.734, 3.862, 9.716], [9.821, 3.477, 9.202], [3.227, 8.516, 6.471], [9.971, 1.049, 10.402], [9.271, 0.098, 21.647], [2.639, 10.037, 12.256], [3.613, 6.975, 6.143], [4.625, 3.401, 14.461], [10.316, 6.728, 14.558], [6.135, 9.835, 6.073], [8.932, 6.248, 9.822], [0.512, 7.299, 8.909], [10.359, 9.713, 12.13], [0.296, 9.447, 7.67], [5.799, 5.492, 6.447], [9.197, 5.767, 11.351], [1.484, 9.385, 10.162], [1.534, 0.146, 24.389], [5.368, 8.9, 23.91], [9.011, 5.396, 20.258], [0.165, 0.15, 25.862], [1.268, 7.193, 22.3], [9.371, 1.895, 25.489], [1.533, 7.146, 24.388], [9.371, 8.894, 25.492], [9.29, 2.321, 20.044], [9.216, 3.659, 22.129], [3.996, 0.1, 22.212], [6.508, 0.174, 22.217], [5.414, 7.149, 25.868], [7.758, 7.05, 20.517], [8.225, 0.145, 25.917], [5.108, 5.319, 21.821], [2.645, 1.896, 24.105], [10.498, 5.375, 21.736], [3.906, 1.517, 20.128], [0.85, 10.246, 18.026], [0.166, 7.149, 25.862], [8.225, 3.646, 25.916], [4.118, 8.894, 25.493], [6.782, 7.146, 24.394], [6.494, 5.318, 20.302], [0.118, 5.402, 23.904], [2.674, 0.089, 20.688], [7.893, 1.896, 24.105], [2.072, 3.058, 15.188], [9.231, 7.249, 21.947], [7.856, 3.714, 20.668], [1.533, 3.646, 24.388], [5.237, 8.94, 21.78], [8.225, 7.145, 25.918], [5.414, 0.148, 25.866], [7.894, 5.397, 24.105], [10.274, 2.037, 16.425], [5.091, 1.902, 21.7], [7.896, 8.895, 24.106], [5.414, 3.648, 25.868], [4.117, 5.395, 25.494], [9.324, 8.339, 19.646], [1.206, 3.612, 22.213], [4.118, 1.895, 25.495], [7.772, 0.264, 20.342], [3.981, 7.052, 22.012], [0.119, 8.9, 23.905], [5.367, 5.401, 23.91], [4.07, 3.693, 21.694], [0.165, 3.647, 25.86], [2.973, 3.647, 25.916], [6.54, 7.153, 22.193], [6.797, 8.981, 20.364], [0.029, 1.998, 21.775], [6.551, 3.673, 22.282], [6.783, 0.145, 24.394], [6.679, 1.97, 20.296], [9.347, 8.814, 16.78], [1.366, 5.619, 20.305], [2.973, 0.146, 25.916], [2.51, 7.219, 20.637], [0.118, 1.901, 23.903], [2.647, 8.896, 24.102], [1.271, 0.166, 22.303], [9.37, 5.396, 25.49], [6.782, 3.646, 24.394], [5.367, 1.901, 23.91], [10.398, 1.57, 18.457], [3.84, 8.905, 20.244], [2.972, 7.146, 25.915], [10.412, 8.895, 21.818], [2.646, 5.396, 24.103], [0.249, 4.602, 16.276], [6.658, 8.202, 10.935], [8.03, 4.665, 15.286], [4.236, 6.959, 17.131], [8.993, 4.82, 16.678], [6.365, 2.187, 12.988], [8.882, 0.19, 18.661], [1.513, 2.945, 17.915], [10.27, 8.839, 18.158], [0.182, 5.152, 11.61], [8.774, 6.362, 17.277], [0.845, 7.552, 17.952], [6.554, 7.169, 18.528], [2.572, 3.526, 19.895], [5.162, 6.168, 18.279], [6.821, 6.809, 11.847], [6.623, 0.218, 14.262], [6.262, 6.951, 13.42], [4.023, 5.918, 19.663], [7.742, 5.02, 11.658], [1.514, 7.732, 12.418], [2.522, 6.299, 14.734], [6.551, 4.378, 13.543], [1.504, 8.815, 15.11], [5.725, 1.792, 14.886], [1.141, 1.45, 20.123], [5.618, 4.701, 17.585], [1.335, 7.386, 14.251], [8.721, 7.114, 12.193], [1.301, 8.894, 20.359]]}, "structure_after_r2SCAN": {"cell_angstrom": [10.5, 10.5, 31.0], "elements": "O O Si Si O O O O O Si O O O Si Si Si O O Si O Si O O Si O Si O Si O O O O O O O Si Si O Si O Si Si Si O O O Si Si O Si O O O O Si O O Si O O O O O O Si O O O O O Si O Hf O O O O Hf Hf Hf O O O O O Hf O Hf O Hf O O O O Hf Hf O O Hf O O O Hf Hf Hf O O O O Hf O O Hf O O Hf Hf O O O O O O O O Hf O Hf O O O O Hf O O O Hf Hf O Hf O O Hf O O O O O Tc O O O Tc O O O O Na Tc Tc O O O O O O Na O Tc O O Tc O O", "tags": "010111000101001111101011001110110110000000100001010000011011101101010011221212221111212121112222121211121222112221121122122111121112122122211212111111111111111111111111111111", "positions_angstrom": [[4.548, 9.423, 6.123], [7.146, 2.555, 15.588], [1.286, 8.733, 8.732], [0.283, 2.202, 9.67], [3.682, 1.76, 13.378], [3.696, 1.781, 10.725], [8.358, 1.677, 8.293], [8.595, 7.397, 7.587], [8.01, 4.345, 7.398], [4.326, 5.404, 9.879], [7.079, 8.586, 5.634], [1.344, 2.945, 10.637], [4.397, 6.359, 8.51], [4.321, 5.8, 7.014], [6.612, 0.583, 12.53], [3.768, 0.853, 12.04], [9.077, 8.965, 9.829], [4.756, 1.33, 15.91], [1.882, 3.475, 16.63], [0.946, 1.65, 8.275], [9.376, 7.542, 9.018], [2.76, 8.645, 8.045], [5.966, 1.449, 9.531], [3.405, 3.307, 13.846], [8.089, 6.135, 5.407], [7.242, 4.876, 6.054], [7.903, 0.049, 11.714], [4.581, 2.322, 9.502], [5.171, 0.048, 11.957], [6.336, 0.711, 5.151], [5.323, 5.951, 11.038], [2.76, 5.268, 10.365], [6.229, 2.314, 7.191], [9.176, 3.992, 18.265], [2.625, 4.073, 12.638], [0.662, 1.818, 6.664], [0.393, 9.435, 6.057], [3.767, 2.085, 8.125], [6.037, 2.273, 5.593], [2.039, 2.406, 6.089], [8.977, 3.139, 7.862], [6.831, 1.205, 8.191], [1.429, 9.322, 11.73], [0.237, 0.528, 5.758], [6.647, 10.227, 7.57], [4.456, 2.57, 5.452], [3.451, 2.866, 6.708], [9.299, 10.131, 10.988], [1.895, 8.942, 5.616], [1.751, 4.375, 11.3], [9.952, 2.892, 6.58], [6.951, 3.549, 5.082], [3.434, 4.455, 6.99], [9.718, 8.455, 5.464], [8.378, 7.651, 5.999], [4.875, 3.904, 9.581], [9.814, 3.452, 9.21], [3.227, 8.516, 6.471], [9.997, 0.997, 10.411], [10.629, 0.266, 21.681], [2.47, 10.439, 12.222], [3.613, 6.975, 6.143], [4.984, 3.583, 14.298], [11.234, 6.823, 14.697], [6.135, 9.835, 6.073], [8.941, 6.245, 9.86], [0.512, 7.299, 8.909], [10.368, 9.573, 12.09], [0.296, 9.447, 7.67], [5.799, 5.492, 6.447], [9.289, 5.689, 11.356], [1.536, 9.43, 10.128], [2.9, 0.357, 24.406], [6.735, 9.111, 23.926], [10.345, 5.581, 20.248], [1.532, 0.361, 25.878], [2.648, 7.408, 22.3], [10.737, 2.107, 25.506], [2.899, 7.357, 24.404], [10.737, 9.105, 25.508], [10.526, 2.394, 20.078], [10.572, 3.857, 22.084], [5.358, 0.309, 22.214], [7.864, 0.394, 22.231], [6.78, 7.36, 25.885], [9.061, 7.239, 20.468], [9.592, 0.357, 25.934], [6.516, 5.53, 21.883], [4.012, 2.107, 24.122], [11.834, 5.592, 21.72], [5.198, 1.76, 20.15], [2.008, 10.404, 17.811], [1.532, 7.36, 25.879], [9.592, 3.858, 25.933], [5.484, 9.106, 25.51], [8.148, 7.357, 24.411], [7.8, 5.553, 20.31], [1.485, 5.613, 23.921], [4.024, 0.292, 20.7], [9.26, 2.107, 24.122], [2.502, 3.401, 15.146], [10.597, 7.515, 21.83], [9.157, 3.923, 20.628], [2.9, 3.857, 24.405], [6.589, 9.133, 21.783], [9.591, 7.356, 25.935], [6.78, 0.359, 25.883], [9.261, 5.608, 24.122], [11.013, 2.618, 16.806], [6.416, 2.124, 21.719], [9.262, 9.106, 24.122], [6.78, 3.859, 25.885], [5.484, 5.607, 25.511], [10.509, 8.26, 19.278], [2.552, 3.809, 22.212], [5.485, 2.106, 25.512], [9.085, 0.501, 20.432], [5.354, 7.207, 21.859], [1.485, 9.112, 23.922], [6.734, 5.612, 23.927], [5.425, 3.939, 21.676], [1.532, 3.858, 25.877], [4.339, 3.858, 25.933], [7.901, 7.366, 22.226], [8.153, 9.188, 20.397], [1.352, 2.196, 21.808], [7.913, 3.87, 22.292], [8.149, 0.356, 24.411], [7.951, 2.177, 20.308], [10.429, 8.994, 16.533], [2.689, 5.819, 20.29], [4.34, 0.357, 25.933], [3.819, 7.437, 20.57], [1.485, 2.112, 23.92], [4.013, 9.108, 24.118], [2.643, 0.373, 22.318], [10.736, 5.607, 25.507], [8.148, 3.858, 24.411], [6.733, 2.112, 23.927], [11.669, 1.617, 18.547], [5.176, 9.143, 20.246], [4.339, 7.357, 25.932], [11.807, 9.112, 21.878], [4.012, 5.608, 24.12], [1.243, 4.999, 16.793], [6.699, 8.124, 11.508], [9.216, 4.41, 15.431], [5.489, 7.823, 16.825], [9.897, 4.801, 16.933], [6.532, 2.186, 12.794], [10.19, 0.209, 18.733], [2.743, 3.004, 17.846], [11.383, 8.973, 17.902], [0.308, 5.139, 11.568], [9.593, 6.42, 17.163], [2.051, 7.775, 17.635], [7.681, 7.509, 18.506], [3.893, 3.724, 19.843], [6.256, 6.759, 17.886], [6.852, 6.528, 12.032], [6.47, 0.232, 14.161], [6.339, 6.365, 13.615], [5.146, 6.329, 19.202], [7.896, 4.834, 11.662], [1.921, 7.879, 12.332], [3.397, 6.296, 14.296], [7.538, 4.212, 13.98], [2.57, 8.848, 14.952], [5.838, 1.909, 14.765], [2.442, 1.625, 20.138], [6.693, 5.369, 17.009], [2.18, 7.444, 14.138], [8.787, 6.922, 12.319], [2.58, 9.09, 20.31]]}, "run_times": ["melt and quench of 2 cells with the learned potential PET-MAD, 64 runs (174 atoms): 2,402 to 5,936 s each on 4 vCPUs (AMD EPYC, Intel Xeon).", "r²SCAN relaxation, 128 runs (174 atoms): 200 to 1,229 s each on 16 vCPUs (AMD EPYC, Intel Xeon).", "HSE06 single point, 3 runs (174 atoms): 1,116 to 1,695 s each on 16 vCPUs (Intel Xeon)."]}